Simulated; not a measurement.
{"formula": "TiGeVO6", "space_group": "P4_2nm", "property": "band gap", "method": {"name": "HSE06, without phonons or spin–orbit coupling", "program": "dft", "known_error": "In our tests on seven magnetic oxides of Ti or V, HSE06's gap was 0.9 to 2.2 eV wider than the measured one."}, "notes": ["Excitations within a partly filled d shell can absorb light far below this gap.", "The remaining notes are on the crystal's structure and ground state.", "r²SCAN+U can choose the wrong magnetic order, or give one to a crystal that really has none.", "A U can give moments to a compound with one d electron that really has none, as it does the metal SrVO₃, and VO₂, whose ions really pair."], "values": {"band_gap_eV": 3.04, "gap_type": "indirect", "valence_top_at": "Γ", "conduction_bottom_at": "R", "least_direct_gap_eV": 3.18, "least_direct_gap_at": "R", "sizes_of_the_largest_moments_within_atomic_spheres_μB": {"V": 0.81}}, "structure": {"cell": {"a": 4.486, "c": 8.824}, "sites": [["Ti", "2a", 0, 0, 0], ["Ge", "2a", 0, 0, 0.3387], ["V", "2a", 0, 0, 0.6708], ["O", "4c", 0.1911, 0.1911, 0.5029], ["O", "4c", 0.1986, 0.1986, 0.1783], ["O", "4c", 0.2018, 0.2018, 0.8404]], "relaxed_in": "r²SCAN+U (U = 1.4 eV on Ti and 1 eV on V)", "starting_structure": "a calculated one from the Alexandria database"}, "ground_state": {"method": "r²SCAN+U", "program": "dft", "energy_above_hull_meV_per_atom": 15, "band_gap_eV": 1.61, "magnetic_order": "antiferromagnetic"}, "run_times": {"this_property": ["HSE06 single point with band energies (18 atoms, 75 k-points, bands at 6 k-points, spin-polarised): 74 s on 16 vCPUs (AMD EPYC)."]}}